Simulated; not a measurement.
{"material": "amorphous SiO₂/largely crystalline HfO₂ with an oxide layer of 50% Ge and 50% Rb, at 3.6×10¹⁴ cations/cm²", "family": "thinner and thicker dipole layers between amorphous silica and largely crystalline hafnia", "design": {"dopant": "Rb", "codopant": "Ge", "share": 50, "cations": 4}, "added_cations_1e14_per_cm2": {"Ge": 1.81, "Rb": 1.81}, "method": "Learned potentials made this structure. NEP89 quenched the two films, and PET-MAD relaxed them, and then, with every mass set to 25 u, melted the middle of the stack at 5000 K, held it at 3200 K for 4.5 ps, cooled it to 1400 K in 9 ps and then to 100 K, and relaxed it. r²SCAN at 500 eV (PAW, Γ point, dipole correction) then relaxed it for up to 12 steps, towards 0.12 eV/Å. Atoms tagged 0 stayed where the potentials put them, and those tagged 2 moved as one body. The undoped stacks' and crystalline oxides' values were calculated beforehand in the DFT code, with the same PAW files. A threshold shift is the vacuum step of a blank, which is the same stack with a layer of HfO₂, less this stack's. The blank's layer has as many cations as this one. What HSE06 adds to the blank is taken from a blank with eight. No cell was tested for whether bonds still join the silica to the hafnia.", "check_against_measurements": "At this dose the method failed its check. With La, Al and Y, mean shifts from the blank were 0.165 V off, where predicting no shift gives 0.166, though the three came out in the measured order. From the stack with no layer, which wasn't the check's zero, they were 0.05 V off. The measured values were interpolated or scaled from other doses, and the other elements and quantities are unchecked at this one. No measured shift was compared for Ge. No measured shift was compared for Rb.", "limits": "There is no silicon channel, gate metal or fixed charge, and the layer was put at the interface by hand. The potentials have no explicit long-range electrostatics. PET-MAD's energies favour large dipoles more than r²SCAN's do, so it probably exaggerates differences between layers. The slab's free faces can set its gap. The melt's height is fixed by an assumed volume for each oxide, which the added thickness mostly repeats.", "note": "This is one small glass. Its step scatters from glass to glass by 0.6 to 1.2 V, depending on the layer, so only the mean of many is a prediction. A state's shares are as the DFT code divides it among the atoms, and another division would give other shares.", "zero_of_the_shifts": "The blank only adds HfO₂ to HfO₂, which should shift nothing, yet its vacuum step lies 0.21 ± 0.05 V from that of the stack with no layer, for an unknown cause. So the zero of these shifts is unsure by about that much, and those from the blank were mostly more negative than the measured ones.", "threshold_shift_of_all_cells_V": {"mean": -0.811, "standard_error": 0.086, "cells": 125, "mean_from_the_stack_with_no_layer": -0.596}, "r2SCAN": {"vacuum_step_hafnia_less_silica_eV": -0.984, "slab_gap_eV": 3.387, "highest_filled_state_shares": {"O": 0.93, "Si": 0.06, "Hf": 0.0, "Ge": 0.0, "Rb": 0.01}, "lowest_empty_state_shares": {"O": 0.59, "Si": 0.05, "Hf": 0.11, "Ge": 0.22, "Rb": 0.02}, "threshold_shift_V": 0.47, "largest_force_left_eV_per_angstrom": 0.101, "dopants": {"Ge": {"effective_coordination_number": 3.86, "oxygen_bond_angstrom": 1.764, "share_of_its_oxygens_on_Si": 0.5, "share_of_its_oxygens_on_Hf": 0.5}, "Rb": {"effective_coordination_number": 5.26, "oxygen_bond_angstrom": 2.912, "share_of_its_oxygens_on_Si": 0.42, "share_of_its_oxygens_on_Hf": 0.58}}, "Si_O_Si_bridges": 45, "oxygens_on_one_Si": 6, "O_O_bonds": 0}, "structure_from_the_learned_potentials": {"cell_angstrom": [10.5, 10.5, 28.0], "elements": "O O O Si O O Si O O Si Si Si O O Si Si O Si O Si O Si Si Si O O Si O Si O O O Si Si O O Si O O Si O O Si O O O O O O O O O O Si O Si Si O O Si O O O O O O O O Si O O O O Hf Hf O O O O O O O O Hf Hf O O Hf O O O Hf O O O O Hf Hf O O O O Hf O Hf O O O Hf O Hf Hf O O O O O Hf Hf Hf O O O Hf Hf O O Hf O Hf O O O Hf O Hf O O O O Hf O Hf O O Ge Rb O O O Rb Ge O", "tags": "011011110011110001000010000011011101011110111101000011001110011110001010212112212221211212111111112222111222212212111221122122111222221121122211111111111", "positions_angstrom": [[9.99, 1.163, 5.451], [6.532, 1.303, 10.814], [4.788, 1.234, 12.773], [6.334, 0.602, 7.241], [10.009, 8.217, 9.42], [7.618, 5.068, 12.505], [8.427, 3.765, 11.887], [0.194, 9.071, 11.6], [8.33, 4.993, 7.943], [7.31, 4.896, 9.207], [10.496, 1.644, 9.344], [4.165, 8.817, 9.821], [8.142, 9.656, 10.813], [0.482, 2.801, 10.319], [10.016, 8.405, 7.831], [2.273, 7.023, 7.061], [2.165, 5.665, 6.163], [7.312, 6.434, 11.717], [5.89, 4.426, 8.527], [10.462, 2.546, 6.24], [2.137, 4.033, 8.232], [7.879, 7.685, 6.017], [3.645, 3.7, 11.479], [8.198, 4.75, 6.326], [9.816, 9.944, 7.33], [5.176, 10.099, 6.689], [4.969, 8.501, 6.911], [7.59, 0.715, 6.222], [4.749, 2.531, 13.775], [6.975, 6.214, 10.134], [8.616, 7.689, 7.455], [3.335, 2.677, 14.609], [0.763, 4.035, 11.279], [9.342, 8.562, 10.852], [2.608, 6.528, 8.586], [8.028, 3.886, 10.266], [9.007, 10.452, 6.005], [9.986, 4.371, 12.162], [3.652, 4.884, 10.374], [7.653, 0.486, 10.003], [2.354, 10.104, 12.218], [3.49, 7.952, 6.466], [4.753, 7.776, 12.568], [8.683, 7.355, 11.716], [8.967, 1.31, 9.662], [4.019, 2.36, 10.628], [8.546, 9.016, 5.254], [8.272, 2.398, 12.579], [6.987, 0.029, 8.606], [0.841, 7.789, 7.11], [8.214, 6.169, 5.484], [1.482, 3.083, 5.879], [4.687, 7.838, 10.964], [4.958, 1.137, 11.145], [6.249, 7.796, 6.173], [5.566, 3.624, 7.128], [2.396, 5.172, 9.376], [6.208, 7.09, 12.732], [0.95, 0.388, 9.817], [2.477, 4.132, 6.647], [10.492, 2.224, 7.823], [4.691, 3.818, 12.726], [4.562, 10.326, 10.283], [2.516, 8.876, 9.875], [3.223, 7.326, 13.051], [5.664, 2.043, 7.441], [4.088, 3.887, 6.5], [4.992, 8.235, 8.499], [1.511, 9.749, 10.849], [6.736, 4.058, 6.08], [1.097, 5.307, 10.326], [9.41, 3.754, 5.896], [3.626, 0.399, 20.732], [8.895, 0.55, 18.603], [2.213, 5.656, 21.217], [10.185, 5.261, 18.057], [4.705, 9.173, 13.459], [8.834, 2.157, 22.697], [8.836, 9.153, 22.698], [7.672, 0.721, 17.038], [1.098, 0.406, 20.932], [6.349, 3.908, 20.932], [0.776, 9.157, 22.744], [6.368, 5.461, 17.36], [10.13, 0.406, 22.324], [4.99, 4.039, 16.884], [2.844, 7.36, 17.058], [2.214, 9.156, 21.218], [4.968, 2.173, 18.614], [8.835, 5.658, 22.699], [1.936, 9.176, 14.979], [8.821, 3.877, 18.653], [7.709, 2.132, 19.201], [2.638, 0.423, 17.053], [4.97, 5.583, 18.913], [8.214, 8.613, 16.579], [4.082, 7.435, 18.678], [6.132, 2.172, 16.853], [8.877, 7.4, 20.74], [3.584, 9.154, 22.69], [8.878, 0.401, 20.741], [0.776, 2.157, 22.745], [1.665, 9.102, 16.992], [5.104, 9.205, 18.956], [1.432, 5.822, 17.257], [6.35, 0.408, 20.932], [3.624, 3.903, 20.734], [1.096, 3.906, 20.929], [4.877, 7.406, 22.319], [2.438, 5.615, 19.017], [7.466, 9.157, 21.225], [2.212, 2.157, 21.217], [7.866, 9.219, 19.013], [6.024, 2.156, 22.746], [0.758, 2.378, 15.58], [5.906, 2.352, 14.87], [7.528, 3.657, 17.146], [4.877, 0.405, 22.318], [10.13, 3.905, 22.323], [1.201, 1.784, 17.456], [2.127, 3.686, 12.126], [1.099, 7.405, 20.931], [6.351, 7.408, 20.934], [3.807, 3.877, 18.605], [4.877, 3.906, 22.318], [6.024, 5.656, 22.746], [8.051, 6.125, 16.502], [6.543, 9.316, 17.391], [0.271, 7.575, 17.153], [7.464, 2.157, 21.224], [3.582, 2.154, 22.688], [3.584, 5.657, 22.689], [0.777, 5.655, 22.744], [10.13, 7.405, 22.323], [2.458, 2.098, 19.095], [8.885, 7.23, 17.84], [3.626, 7.402, 20.733], [5.209, 0.267, 16.917], [2.518, 9.124, 18.957], [8.875, 3.904, 20.741], [7.465, 5.657, 21.226], [6.024, 9.158, 22.745], [3.941, 0.378, 18.621], [0.135, 10.446, 17.61], [10.117, 2.316, 18.521], [2.893, 9.055, 13.559], [8.176, 0.36, 14.069], [2.29, 3.738, 17.138], [7.676, 5.674, 19.015], [1.492, 5.214, 15.255], [9.637, 6.408, 14.224], [2.005, 3.554, 15.275], [5.681, 7.424, 17.235]]}, "structure_after_r2SCAN": {"cell_angstrom": [10.5, 10.5, 28.0], "elements": "O O O Si O O Si O O Si Si Si O O Si Si O Si O Si O Si Si Si O O Si O Si O O O Si Si O O Si O O Si O O Si O O O O O O O O O O Si O Si Si O O Si O O O O O O O O Si O O O O Hf Hf O O O O O O O O Hf Hf O O Hf O O O Hf O O O O Hf Hf O O O O Hf O Hf O O O Hf O Hf Hf O O O O O Hf Hf Hf O O O Hf Hf O O Hf O Hf O O O Hf O Hf O O O O Hf O Hf O O Ge Rb O O O Rb Ge O", "tags": "011011110011110001000010000011011101011110111101000011001110011110001010212112212221211212111111112222111222212212111221122122111222221121122211111111111", "positions_angstrom": [[9.99, 1.163, 5.451], [6.514, 1.394, 10.655], [4.761, 1.13, 12.498], [6.334, 0.602, 7.241], [9.999, 8.206, 9.419], [7.694, 5.046, 12.504], [8.465, 3.729, 11.865], [0.203, 9.064, 11.579], [8.33, 4.993, 7.943], [7.31, 4.896, 9.207], [10.536, 1.616, 9.326], [4.21, 8.927, 9.771], [8.164, 9.705, 10.806], [0.599, 2.703, 10.346], [10.016, 8.405, 7.831], [2.273, 7.023, 7.061], [2.165, 5.665, 6.163], [7.315, 6.4, 11.732], [5.89, 4.426, 8.527], [10.462, 2.546, 6.24], [2.137, 4.033, 8.232], [7.879, 7.685, 6.017], [3.704, 3.743, 11.421], [8.198, 4.75, 6.326], [9.816, 9.944, 7.33], [5.176, 10.099, 6.689], [4.969, 8.501, 6.911], [7.59, 0.715, 6.222], [4.915, 2.372, 13.545], [6.952, 6.19, 10.151], [8.616, 7.689, 7.455], [3.543, 2.475, 14.429], [0.815, 3.977, 11.276], [9.325, 8.58, 10.842], [2.608, 6.528, 8.586], [8.068, 3.898, 10.247], [9.007, 10.452, 6.005], [10.038, 4.281, 12.163], [3.659, 4.983, 10.383], [7.675, 0.523, 9.979], [2.355, 10.165, 12.141], [3.49, 7.952, 6.466], [4.818, 7.852, 12.536], [8.648, 7.38, 11.699], [9.002, 1.326, 9.648], [4.009, 2.477, 10.454], [8.546, 9.016, 5.254], [8.3, 2.326, 12.481], [6.987, 0.029, 8.606], [0.841, 7.789, 7.11], [8.214, 6.169, 5.484], [1.482, 3.083, 5.879], [4.996, 8.282, 11.0], [4.929, 1.213, 10.883], [6.249, 7.796, 6.173], [5.566, 3.624, 7.128], [2.396, 5.177, 9.372], [6.156, 6.98, 12.733], [0.962, 0.311, 9.721], [2.477, 4.132, 6.647], [10.492, 2.224, 7.823], [4.826, 3.742, 12.597], [4.434, 10.525, 9.911], [2.57, 8.798, 9.92], [3.233, 7.374, 12.713], [5.664, 2.043, 7.441], [4.088, 3.887, 6.5], [4.992, 8.235, 8.499], [1.525, 9.719, 10.795], [6.736, 4.058, 6.08], [1.087, 5.254, 10.313], [9.41, 3.754, 5.896], [3.979, 0.182, 20.363], [9.195, 0.343, 18.241], [2.566, 5.438, 20.848], [10.508, 5.056, 17.793], [4.663, 9.107, 13.608], [9.187, 1.94, 22.327], [9.189, 8.936, 22.328], [8.003, 0.505, 16.655], [1.451, 0.189, 20.562], [6.702, 3.69, 20.563], [1.129, 8.94, 22.374], [6.704, 5.257, 16.963], [10.483, 0.188, 21.955], [5.299, 3.834, 16.516], [3.134, 7.184, 16.702], [2.567, 8.938, 20.848], [5.293, 1.97, 18.244], [9.188, 5.44, 22.33], [1.79, 9.002, 14.729], [9.14, 3.668, 18.283], [8.019, 1.918, 18.827], [2.941, 0.191, 16.695], [5.314, 5.379, 18.529], [8.577, 8.405, 16.263], [4.417, 7.22, 18.296], [6.456, 1.957, 16.49], [9.23, 7.183, 20.37], [3.937, 8.936, 22.321], [9.231, 0.184, 20.372], [1.129, 1.939, 22.376], [1.91, 8.902, 16.759], [5.443, 8.988, 18.563], [1.721, 5.641, 16.964], [6.703, 0.191, 20.562], [3.978, 3.686, 20.364], [1.45, 3.688, 20.56], [5.231, 7.188, 21.949], [2.793, 5.423, 18.663], [7.819, 8.94, 20.855], [2.565, 1.94, 20.847], [8.184, 8.978, 18.648], [6.377, 1.939, 22.376], [0.978, 2.21, 15.269], [6.132, 2.147, 14.542], [7.851, 3.447, 16.771], [5.23, 0.188, 21.948], [10.483, 3.688, 21.954], [1.531, 1.586, 17.129], [2.202, 3.69, 12.127], [1.452, 7.188, 20.562], [6.704, 7.19, 20.564], [4.145, 3.679, 18.225], [5.231, 3.688, 21.949], [6.377, 5.438, 22.377], [8.421, 5.932, 16.208], [6.865, 9.095, 16.978], [0.565, 7.38, 16.986], [7.817, 1.94, 20.854], [3.936, 1.937, 22.318], [3.938, 5.44, 22.319], [1.13, 5.437, 22.374], [10.483, 7.188, 21.954], [2.795, 1.886, 18.724], [9.178, 7.042, 17.611], [3.98, 7.184, 20.363], [5.529, 0.068, 16.556], [2.856, 8.922, 18.642], [9.228, 3.687, 20.372], [7.818, 5.439, 20.856], [6.377, 8.941, 22.376], [4.284, 0.168, 18.245], [0.444, 10.263, 17.316], [10.423, 2.104, 18.151], [2.872, 9.025, 13.406], [9.448, 0.556, 14.0], [2.559, 3.558, 16.808], [7.976, 5.452, 18.667], [1.715, 5.071, 14.952], [10.03, 6.607, 14.016], [2.205, 3.412, 14.957], [5.989, 7.211, 16.826]]}, "run_times": ["melt and quench of 2 cells with the learned potential PET-MAD, 64 runs (153 atoms): 1,929 to 5,661 s each on 4 vCPUs (AMD EPYC, Intel Xeon).", "r²SCAN relaxation, 128 runs (153 atoms): 96 to 841 s each on 16 vCPUs (AMD EPYC, Intel Xeon).", "HSE06 single point, 4 runs (153 atoms): 446 to 728 s each on 16 vCPUs (AMD EPYC, Intel Xeon)."]}